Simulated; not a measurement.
{"formula": "MgHg3Te4", "space_group": "I-42m", "property": "Bader charges", "method": {"name": "r²SCAN+rVV10, with Bader's analysis of the density", "program": "our DFT code", "known_error": "In our tests on over 100 crystals, our DFT code's and VASP's mean charges of an element differed by 0.01 e in the median, and by about 0.3 e at most, in perchlorates, where our DFT code's match a calculation with all the electrons."}, "notes": ["A Bader charge is not an oxidation state: in a salt it's usually smaller, and in an alloy it also counts how the atoms share the space.", "Our own script averages the atoms' charges, and gives any maximum of the density on a bond between two like atoms of a non-metal or metalloid to those atoms.", "The values leave out spin–orbit coupling.", "The remaining notes are on the crystal's structure and ground state.", "The ground state's two gaps alone don't show whether spin–orbit coupling has inverted the bands.", "With spin–orbit coupling a gap in r²SCAN+rVV10 is usually too narrow, unless the bands are inverted, so it needn't be nearer the real one than the gap without."], "caution": "The crystal's structure or ground state is in some doubt; see the notes after the results.", "structure": {"cell": {"a": 6.502, "c": 13.008}, "sites": [["Mg", "2a", 0, 0, 0], ["Hg", "2b", 0, 0, 0.5], ["Hg", "4d", 0, 0.5, 0.25], ["Te", "8i", 0.2471, 0.2471, 0.1236]], "relaxed_in": "r²SCAN+rVV10", "starting_structure": "a calculated one from the Alexandria database"}, "values": {"mean_charges_e": {"Mg": 1.59, "Hg": 0.18, "Te": -0.54}, "mean_basin_volumes_Å3": {"Mg": 7.7, "Hg": 29.8, "Te": 44.5}}, "ground_state": {"method": "r²SCAN+rVV10", "program": "our DFT code", "energy_above_hull_meV_per_atom": 13, "magnetic_order": "none"}, "notes_on_the_results": {"notes": ["The remaining notes are on the crystal's structure and ground state.", "In r²SCAN+rVV10, a gap as narrow as this crystal's is often half the real one, or less."]}, "run_times": {"this_property": ["Our DFT code, r²SCAN+rVV10 single point with Bader charges (8 atoms, 147 k-points): 29 s on 4 vCPUs (AMD EPYC)."]}}